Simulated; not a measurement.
{"formula": "PdAg3Zn6", "space_group": "P2_1/m", "property": "plasma frequency and Fermi velocity", "method": {"name": "r²SCAN", "program": "The DFT code and BoltzTraP2 26.3.1", "known_error": "In our tests on 28 metals, its plasma frequencies missed the measured ones by 13% in the median and were mostly too high, most of all in the magnets Fe and FeSn, at 1.7 and 2.6 times the measured."}, "notes": ["BoltzTraP2 interpolated the bands from 10672 irreducible k-points. The sums over the Fermi surface are at 300 K, without spin–orbit coupling. The plasma frequency is Drude's, unscreened. All electrons are taken to have one mean free path λ, which isn't calculated. Correlations that make electrons heavier are left out."], "caution": "The crystal's structure or ground state is in some doubt; see the notes after the results.", "structure": {"cell": {"a": 8.406, "b": 4.013, "c": 8.896, "beta": 94.57}, "sites": [["Pd", "2e", 0.0592, 0.25, 0.3859], ["Ag", "2e", 0.2503, 0.25, 1.0005], ["Ag", "2e", 0.4415, 0.25, 0.594], ["Ag", "2e", 0.6543, 0.25, 0.2046], ["Zn", "2e", 0.134, 0.25, 0.6879], ["Zn", "2e", 0.3493, 0.25, 0.2976], ["Zn", "2e", 0.5507, 0.25, 0.8965], ["Zn", "2e", 0.7702, 0.25, 0.5039], ["Zn", "2e", 0.8508, 0.25, 0.8017], ["Zn", "2e", 0.9531, 0.25, 0.0992]], "relaxed_in": "r²SCAN", "starting_structure": "a calculated one from the Alexandria database"}, "values": {"plasma_frequency_eV": 7.21, "rms_fermi_velocity_1e5_m_per_s": 10.8, "resistivity_times_mean_free_path_1e-16_ohm_m2": 10.7, "lowest_plasma_frequency_eV": 6.32, "highest_plasma_frequency_eV": 7.66, "resistivity_times_mean_free_path_along_best_axis_1e-16_ohm_m2": 9.79, "resistivity_times_mean_free_path_along_worst_axis_1e-16_ohm_m2": 13.0}, "ground_state": {"method": "r²SCAN", "program": "dft", "energy_above_hull_meV_per_atom": 37, "magnetic_order": "none"}, "notes_on_the_results": {"notes": ["The plasma frequency is 7.66 eV at 2° from the normal to the bc plane, 7.57 along b and 6.32 at 2° from c, with a root mean square of 7.21. On their own k-mesh, these sums have 0.26 states per eV and atom at the Fermi level.", "The resistivity times λ is 9.79 × 10⁻¹⁶ Ω m² along b, 9.91 along a and 13.0 normal to the ab plane, with a harmonic mean of 10.7.", "The remaining notes are on the crystal's structure and ground state.", "Started from a learned potential's guess instead, DFT relaxes the crystal into another form, with space group P2_1/m and 14.91 Å³ per atom, which is 5 meV per atom lower, and which the energy above the hull doesn't count."]}, "run_times": {"this_property": ["r²SCAN single point with band energies, 28 runs (20 atoms, 150 k-points): from 19 s (bands at 77 k-points) to 2.5 min (bands at 821 k-points) on 16 vCPUs, summing to 44 min.", "BoltzTraP2, band interpolation and Boltzmann transport, 4 runs (20 atoms): from 10 s (8 bands, 77 irreducible k-points) to 23 s (10 bands, 1,392 irreducible k-points) on 4 vCPUs (Intel Xeon), summing to 68 s.", "BoltzTraP2, band interpolation and Boltzmann transport, 2 runs (20 atoms, 10 bands): 42 s (3,828 irreducible k-points) and 6.3 min (10,672 irreducible k-points) on 32 vCPUs (AMD EPYC).", "Together these used 16 vCPU-hours."]}}